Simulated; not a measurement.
{"formula": "C3H10N9NaO5", "space_group": "Pc", "property": "Bader charges", "method": {"name": "r²SCAN+rVV10, with Bader's analysis of the density", "program": "our DFT code", "known_error": "In our tests on over 100 crystals, our DFT code's and VASP's mean charges of an element differed by 0.01 e in the median, and by about 0.3 e at most, in perchlorates, where our DFT code's match a calculation with all the electrons."}, "notes": ["Sites are numbered by element in the order of the structure's list, and are given only where an element's atoms differ by 0.05 e or more.", "A Bader charge is not an oxidation state: in a salt it's usually smaller, and in an alloy it also counts how the atoms share the space.", "Our own script averages the atoms' charges, and gives any maximum of the density on a bond between two like atoms of a non-metal or metalloid to those atoms.", "The remaining notes are on the crystal's structure and ground state.", "The gap in r²SCAN+rVV10 is typically 20 to 30% too narrow, by our tests."], "values": {"mean_charges_e": {"Na": 0.89, "C": 0.93, "O": -1.17, "N": -0.45, "H": 0.62}, "charges_of_unlike_sites_e": {"C1": 1.06, "C2": 0.72, "C3": 1.03, "O1": -1.25, "O2": -1.29, "O3": -0.76, "O4": -1.25, "O5": -1.29, "N1": -0.16, "N2": -0.69, "N3": -0.2, "N4": -0.56, "N5": -0.74, "N6": -0.83, "N7": -0.68, "N8": -0.1, "N9": -0.1, "H1": 0.63, "H2": 0.63, "H3": 0.61, "H4": 0.64, "H5": 0.63, "H6": 0.61, "H7": 0.59, "H8": 0.62, "H9": 0.63, "H10": 0.62}, "mean_basin_volumes_Å3": {"Na": 8.4, "C": 6.7, "O": 18.2, "N": 12.9, "H": 1.8}}, "structure": {"cell": {"a": 11.634, "b": 3.438, "c": 15.037, "beta": 121.76}, "sites": [["Na", "2a", -0.0013, 0.0576, -0.0014], ["C", "2a", 0.3614, 0.247, 0.215], ["C", "2a", 0.4329, 0.3126, 0.1603], ["C", "2a", 0.5751, 0.209, 0.2104], ["O", "2a", 0.0035, 0.264, 0.749], ["O", "2a", 0.0779, 0.4236, 0.4384], ["O", "2a", 0.4331, 0.4777, 0.5213], ["O", "2a", 0.6393, 0.2953, 0.9782], ["O", "2a", 0.9026, 0.4532, 0.5469], ["N", "2a", 0.2086, 0.8846, 0.746], ["N", "2a", 0.2334, 0.1208, 0.1693], ["N", "2a", 0.3156, 0.7679, 0.8331], ["N", "2a", 0.3625, 0.4629, 0.0678], ["N", "2a", 0.4143, 0.3171, 0.3167], ["N", "2a", 0.6505, 0.1979, 0.1663], ["N", "2a", 0.6538, 0.0939, 0.3095], ["N", "2a", 0.7737, 0.0755, 0.2378], ["N", "2a", 0.7748, 0.0149, 0.3234], ["H", "2a", 0.0568, 0.4811, 0.8699], ["H", "2a", 0.0757, 0.1032, 0.7512], ["H", "2a", 0.1755, 0.4543, 0.4849], ["H", "2a", 0.3679, 0.3623, 0.4488], ["H", "2a", 0.5617, 0.4457, 0.9231], ["H", "2a", 0.6446, 0.0814, 0.938], ["H", "2a", 0.627, 0.2455, 0.09], ["H", "2a", 0.807, 0.4875, 0.0167], ["H", "2a", 0.9375, 0.4143, 0.6217], ["H", "2a", 0.9345, 0.0845, 0.7422]], "relaxed_in": "r²SCAN+rVV10", "starting_structure": "a measured one from the Crystallography Open Database"}, "ground_state": {"method": "r²SCAN+rVV10", "program": "our DFT code", "energy_above_hull_meV_per_atom": 256, "magnetic_order": "none"}, "notes_on_the_results": {"notes": ["The remaining notes are on the crystal's structure and ground state.", "Its volume ends 5% smaller than in the measured structure from which it began. The calculation leaves out thermal and zero-point expansion."]}, "run_times": {"this_property": ["Our DFT code, r²SCAN+rVV10 single point with Bader charges (56 atoms, 72 k-points): 44 s on 16 vCPUs (AMD EPYC)."]}}